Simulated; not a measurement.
{"material": "monolayer PtS₂ on Mg(0001)", "family": "contacts to monolayer semiconductors", "design": {"channel": "PtS2", "contact": "Mg", "face": null}, "system": "monolayer PtS₂ on Mg(0001)", "channel": "PtS₂", "contact": "Mg", "contact_structure": "hcp", "contact_face": "(0001)", "method": "One unstrained sheet on a slab of the contact, relaxed in r²SCAN+rVV10 by our DFT code, with 0.1 eV of Gaussian smearing, from a structure that the learned potential PET-MAD had chosen and relaxed. The Fermi level and the electrostatic potential are from r²SCAN+rVV10 single points in our DFT code. The work of separation is from r²SCAN+rVV10 single points on the whole and its two parts, in our DFT code. The free sheet's HSE06 band edges, from our DFT code, with corrections for spin–orbit coupling and the k-mesh from r²SCAN+rVV10 in VASP 6.6.1 (our patched build), are placed by the electrostatic potential at the sheet's innermost atoms. The values are the cells' weighted mean. The sheet can shift the work function even of this contact's underside, so that is taken from a single point on each bare slab, with the contact's atoms left in place, in r²SCAN+rVV10 in our DFT code. The change in the vacuum level is counted from that bare underside too, so it includes any change that the sheet makes by moving the contact's top atoms.", "check_against_measurements": {"summary": "Against published spectra of 18 monolayers on clean conductors (such as those of Bruix et al.), hole barriers were 0.20 eV off (root mean square, and 0.64 at worst), and the change from one channel to another 0.13 eV off, while three monolayer transistors' electron barriers (Xing et al. and Liu et al.) were 0.16 to 0.63 eV under the calculated ones. The change from one contact to another is much less sure: in those spectra it was 0.23 eV off, no better than predicting no change (0.20), and in devices, mostly of thicker flakes that were calculated as one sheet, it was 0.34 eV off against 0.42, a gain that rests on one laboratory's series, with only 5 of 14 large calculated changes measured at half their size or more. One more measured contact gave no result, as its relaxation didn't settle. A later comparison, with one spectrum each of MoSSe, WSSe, PtTe₂, phosphorene, arsenene and PbI₂ (such as that of Sakano et al.), was worse: their hole barriers were 0.38 eV off (0.73 for phosphorene), and a change of channel 0.41 eV, against 0.73 for predicting none. Beyond those, only the dichalcogenides of Mo and W, PtSe₂, InSe and GaSe were compared. The other properties, the metallic compounds and most of the other contacts weren't.", "properties": {"electron barrier": {"bar": "missed, with an error of 0.23 eV in a change of contact in spectra, against 0.20 for predicting no change, though it met the bar in devices and, over all the spectra, for a change of channel", "least_change_taken_as_resolved": "0.45 eV"}, "hole barrier": {"bar": "missed, with an error of 0.23 eV in a change of contact in spectra, against 0.20 for predicting no change, though it met the bar in devices and, over all the spectra, for a change of channel", "least_change_taken_as_resolved": "0.45 eV"}}, "failed": {"a barrier's change between two contacts, against spectra": "an error in a change of 0.23 eV, against a bar of 0.40 and 0.20 for predicting no change, though it beat that against devices"}}, "limits": "This is an ideal, clean and static contact to an undoped sheet, unlike a metal that is evaporated straight onto one. The free sheet's edges are moved rigidly, which leaves out the contact's screening of the gap and the mixing of their states. Barriers read from transistors can be far lower. Only pure Fe, Co and Ni have spin, and no charge density wave is looked for, though a contact's free top layer can relax into one. A thin slab's work function and the change in its vacuum level swing with its thickness, and the sheet can settle differently on each slab. Here the two slabs' changes are 0.05 eV apart (1.3% of the work function).", "caution": "Some of these results are doubtful; see the notes after them.", "definitions": "The electron barrier is the sheet's conduction edge less the Fermi level, and the hole barrier the Fermi level less its valence edge. The spacing is between the two facing planes of atoms. The work of separation parts the two without letting either relax.", "free_sheet": {"structure": "1T", "lattice_A": [3.523, 3.523], "ionisation_energy_eV": 6.964, "electron_affinity_eV": 4.313}, "values": {"electron_barrier_eV": 1.263, "hole_barrier_eV": 1.387, "work_function_of_slab_underside_eV": 3.919, "vacuum_level_change_on_adding_sheet_eV": 1.295, "rigid_work_of_separation_J_per_m2": 1.318, "spacing_between_outer_planes_A": 2.097}, "cells": [{"contact_thickness": "4 planes", "contact_strains": [0.0007, 0.0007], "area_A2": 139.76, "weight": 0.5, "values": {"electron_barrier_eV": 1.25, "hole_barrier_eV": 1.4, "work_function_of_slab_underside_eV": 3.93, "vacuum_level_change_on_adding_sheet_eV": 1.27, "rigid_work_of_separation_J_per_m2": 1.322, "spacing_between_outer_planes_A": 2.096}, "largest_force_eV_per_A": 0.027, "structure_from_learned_potential": {"cell_A": [[-3.523, 12.205, 0.0], [-8.808, -9.154, 0.0], [0.0, 0.0, 26.656]], "symbols": ["Pt", "S", "S", "Pt", "S", "S", "Pt", "S", "S", "Pt", "S", "S", "Pt", "S", "S", "Pt", "S", "S", "Pt", "S", "S", "Pt", "S", "S", "Pt", "S", "S", "Pt", "S", "S", "Pt", "S", "S", "Pt", "S", "S", "Pt", "S", "S", "Mg", "Mg", "Mg", "Mg", "Mg", "Mg", "Mg", "Mg", "Mg", "Mg", "Mg", "Mg", "Mg", "Mg", "Mg", "Mg", "Mg", "Mg", "Mg", "Mg", "Mg", "Mg", "Mg", "Mg", "Mg", "Mg", "Mg", "Mg", "Mg", "Mg", "Mg", "Mg", "Mg", "Mg", "Mg", "Mg", "Mg", "Mg", "Mg", "Mg", "Mg", "Mg", "Mg", "Mg", "Mg", "Mg", "Mg", "Mg", "Mg", "Mg", "Mg", "Mg", "Mg", "Mg", "Mg", "Mg", "Mg", "Mg", "Mg", "Mg", "Mg", "Mg", "Mg", "Mg"], "positions_A": [[-8.362, -6.838, 18.357], [-8.364, -4.769, 19.542], [-6.641, -5.864, 16.988], [-10.146, -3.786, 18.252], [-10.11, -1.732, 19.441], [-8.433, -2.804, 16.817], [-11.864, -0.723, 18.218], [-11.836, 1.27, 19.539], [-10.1, 0.348, 16.811], [-6.622, -3.798, 18.227], [-6.625, -1.772, 19.449], [-4.853, -2.84, 16.912], [-8.355, -0.749, 18.144], [-8.336, 1.266, 19.443], [-6.54, 0.215, 16.82], [-10.093, 2.322, 18.252], [-10.083, 4.344, 19.562], [-8.295, 3.341, 16.904], [-4.829, -0.778, 18.259], [-4.87, 1.26, 19.545], [-3.044, 0.272, 17.103], [-6.581, 2.28, 18.223], [-6.596, 4.352, 19.491], [-4.784, 3.302, 16.991], [-8.353, 5.363, 18.24], [-8.342, 7.382, 19.494], [-6.6, 6.374, 16.796], [-1.296, -0.748, 18.357], [-1.31, 1.287, 19.656], [0.434, 0.299, 17.097], [-3.077, 2.295, 18.359], [-3.092, 4.37, 19.562], [-1.327, 3.297, 17.098], [-4.84, 5.355, 18.238], [-4.843, 7.384, 19.49], [-3.12, 6.42, 16.902], [-6.589, 8.4, 18.24], [-6.606, 10.406, 19.567], [-4.843, 9.482, 16.987], [-2.689, 9.176, 14.707], [-4.82, 6.867, 14.805], [-1.712, 6.102, 14.76], [-7.052, 4.568, 14.807], [-3.931, 3.797, 14.655], [-0.896, 3.039, 14.637], [-9.274, 2.262, 14.766], [-6.127, 1.561, 14.698], [-3.061, 0.758, 14.637], [-0.002, 0.03, 14.638], [-8.363, -0.752, 14.982], [-5.303, -1.483, 14.758], [-2.2, -2.249, 14.657], [-7.478, -3.861, 14.708], [-4.412, -4.549, 14.81], [-6.63, -6.873, 14.66], [-10.129, -1.271, 12.206], [-3.523, 5.594, 12.206], [-9.249, -4.323, 12.206], [-5.725, 3.306, 12.206], [-2.642, 2.543, 12.206], [-8.368, -7.374, 12.206], [-7.927, 1.017, 12.206], [-4.844, 0.254, 12.206], [-1.762, -0.508, 12.206], [-11.01, 1.78, 12.206], [-7.047, -2.034, 12.206], [-3.964, -2.797, 12.206], [-4.404, 8.645, 12.206], [-6.166, -5.085, 12.206], [-6.606, 6.357, 12.206], [-8.808, 4.068, 12.206], [-2.642, 9.154, 9.616], [-4.844, 6.865, 9.616], [-1.762, 6.102, 9.616], [-7.047, 4.577, 9.616], [-3.964, 3.814, 9.616], [-0.881, 3.051, 9.616], [-9.249, 2.288, 9.616], [-6.166, 1.526, 9.616], [-3.083, 0.763, 9.616], [0.0, 0.0, 9.616], [-8.368, -0.763, 9.616], [-5.285, -1.526, 9.616], [-2.202, -2.288, 9.616], [-7.487, -3.814, 9.616], [-4.404, -4.577, 9.616], [-6.606, -6.865, 9.616], [-10.129, -1.271, 7.0], [-3.523, 5.594, 7.0], [-9.249, -4.323, 7.0], [-5.725, 3.306, 7.0], [-2.642, 2.543, 7.0], [-8.368, -7.374, 7.0], [-7.927, 1.017, 7.0], [-4.844, 0.254, 7.0], [-1.762, -0.508, 7.0], [-11.01, 1.78, 7.0], [-7.047, -2.034, 7.0], [-3.964, -2.797, 7.0], [-4.404, 8.645, 7.0], [-6.166, -5.085, 7.0], [-6.606, 6.357, 7.0], [-8.808, 4.068, 7.0]]}, "structure_after_dft": {"cell_A": [[-3.523, 12.205, 0.0], [-8.808, -9.154, 0.0], [0.0, 0.0, 26.656]], "symbols": ["Pt", "S", "S", "Pt", "S", "S", "Pt", "S", "S", "Pt", "S", "S", "Pt", "S", "S", "Pt", "S", "S", "Pt", "S", "S", "Pt", "S", "S", "Pt", "S", "S", "Pt", "S", "S", "Pt", "S", "S", "Pt", "S", "S", "Pt", "S", "S", "Mg", "Mg", "Mg", "Mg", "Mg", "Mg", "Mg", "Mg", "Mg", "Mg", "Mg", "Mg", "Mg", "Mg", "Mg", "Mg", "Mg", "Mg", "Mg", "Mg", "Mg", "Mg", "Mg", "Mg", "Mg", "Mg", "Mg", "Mg", "Mg", "Mg", "Mg", "Mg", "Mg", "Mg", "Mg", "Mg", "Mg", "Mg", "Mg", "Mg", "Mg", "Mg", "Mg", "Mg", "Mg", "Mg", "Mg", "Mg", "Mg", "Mg", "Mg", "Mg", "Mg", "Mg", "Mg", "Mg", "Mg", "Mg", "Mg", "Mg", "Mg", "Mg", "Mg", "Mg"], "positions_A": [[-8.368, -6.848, 18.323], [-8.348, -4.741, 19.46], [-6.636, -5.88, 16.952], [-10.133, -3.785, 18.178], [-10.102, -1.692, 19.302], [-8.617, -2.771, 16.53], [-11.91, -0.741, 18.205], [-11.818, 1.231, 19.462], [-9.986, 0.46, 16.543], [-6.589, -3.837, 18.216], [-6.68, -1.796, 19.305], [-4.85, -2.901, 16.864], [-8.359, -0.758, 17.971], [-8.298, 1.217, 19.305], [-6.493, 0.014, 16.526], [-10.094, 2.294, 18.182], [-10.106, 4.285, 19.498], [-8.25, 3.347, 16.856], [-4.851, -0.776, 18.181], [-4.914, 1.244, 19.463], [-3.046, 0.277, 17.051], [-6.575, 2.316, 18.22], [-6.584, 4.535, 19.5], [-4.784, 3.302, 16.97], [-8.334, 5.356, 18.178], [-8.202, 7.272, 19.49], [-6.607, 6.362, 16.577], [-1.301, -0.748, 18.324], [-1.311, 1.281, 19.618], [0.425, 0.283, 17.049], [-3.076, 2.285, 18.328], [-3.023, 4.362, 19.509], [-1.319, 3.28, 17.049], [-4.853, 5.367, 18.189], [-4.984, 7.314, 19.481], [-3.169, 6.437, 16.845], [-6.599, 8.376, 18.188], [-6.643, 10.463, 19.509], [-4.855, 9.475, 16.954], [-2.771, 9.146, 14.754], [-4.819, 6.858, 14.787], [-1.699, 6.101, 14.778], [-7.061, 4.568, 14.79], [-3.926, 3.819, 14.671], [-0.89, 3.036, 14.624], [-9.278, 2.239, 14.785], [-6.11, 1.647, 14.76], [-3.067, 0.762, 14.624], [-0.008, 0.013, 14.627], [-8.368, -0.762, 14.87], [-5.312, -1.483, 14.776], [-2.224, -2.259, 14.663], [-7.415, -3.93, 14.753], [-4.406, -4.555, 14.794], [-6.62, -6.903, 14.665], [-10.129, -1.271, 12.218], [-3.523, 5.594, 12.218], [-9.249, -4.323, 12.218], [-5.725, 3.306, 12.218], [-2.642, 2.543, 12.218], [-8.368, -7.374, 12.218], [-7.927, 1.017, 12.218], [-4.844, 0.254, 12.218], [-1.762, -0.508, 12.218], [-11.01, 1.78, 12.218], [-7.047, -2.034, 12.218], [-3.964, -2.797, 12.218], [-4.404, 8.645, 12.218], [-6.166, -5.085, 12.218], [-6.606, 6.357, 12.218], [-8.808, 4.068, 12.218], [-2.642, 9.154, 9.687], [-4.844, 6.865, 9.687], [-1.762, 6.102, 9.687], [-7.047, 4.577, 9.687], [-3.964, 3.814, 9.687], [-0.881, 3.051, 9.687], [-9.249, 2.288, 9.687], [-6.166, 1.526, 9.687], [-3.083, 0.763, 9.687], [0.0, 0.0, 9.687], [-8.368, -0.763, 9.687], [-5.285, -1.526, 9.687], [-2.202, -2.288, 9.687], [-7.487, -3.814, 9.687], [-4.404, -4.577, 9.687], [-6.606, -6.865, 9.687], [-10.129, -1.271, 7.102], [-3.523, 5.594, 7.102], [-9.249, -4.323, 7.102], [-5.725, 3.306, 7.102], [-2.642, 2.543, 7.102], [-8.368, -7.374, 7.102], [-7.927, 1.017, 7.102], [-4.844, 0.254, 7.102], [-1.762, -0.508, 7.102], [-11.01, 1.78, 7.102], [-7.047, -2.034, 7.102], [-3.964, -2.797, 7.102], [-4.404, 8.645, 7.102], [-6.166, -5.085, 7.102], [-6.606, 6.357, 7.102], [-8.808, 4.068, 7.102]]}}, {"contact_thickness": "5 planes", "contact_strains": [0.0007, 0.0007], "area_A2": 139.76, "weight": 0.5, "values": {"electron_barrier_eV": 1.277, "hole_barrier_eV": 1.374, "work_function_of_slab_underside_eV": 3.908, "vacuum_level_change_on_adding_sheet_eV": 1.32, "rigid_work_of_separation_J_per_m2": 1.314, "spacing_between_outer_planes_A": 2.098}, "largest_force_eV_per_A": 0.029, "structure_from_learned_potential": {"cell_A": [[-3.523, 12.205, 0.0], [-8.808, -9.154, 0.0], [0.0, 0.0, 29.234]], "symbols": ["Pt", "S", "S", "Pt", "S", "S", "Pt", "S", "S", "Pt", "S", "S", "Pt", "S", "S", "Pt", "S", "S", "Pt", "S", "S", "Pt", "S", "S", "Pt", "S", "S", "Pt", "S", "S", "Pt", "S", "S", "Pt", "S", "S", "Pt", "S", "S", "Mg", "Mg", "Mg", "Mg", "Mg", "Mg", "Mg", "Mg", "Mg", "Mg", "Mg", "Mg", "Mg", "Mg", "Mg", "Mg", "Mg", "Mg", "Mg", "Mg", "Mg", "Mg", "Mg", "Mg", "Mg", "Mg", "Mg", "Mg", "Mg", "Mg", "Mg", "Mg", "Mg", "Mg", "Mg", "Mg", "Mg", "Mg", "Mg", "Mg", "Mg", "Mg", "Mg", "Mg", "Mg", "Mg", "Mg", "Mg", "Mg", "Mg", "Mg", "Mg", "Mg", "Mg", "Mg", "Mg", "Mg", "Mg", "Mg", "Mg", "Mg", "Mg", "Mg", "Mg", "Mg", "Mg", "Mg", "Mg", "Mg", "Mg", "Mg", "Mg", "Mg", "Mg", "Mg", "Mg", "Mg", "Mg", "Mg", "Mg"], "positions_A": [[-10.141, 3.807, 20.813], [-10.144, 5.837, 22.062], [-8.418, 4.87, 19.477], [-11.89, 6.852, 20.81], [-11.908, 8.856, 22.138], [-10.143, 7.933, 19.56], [-13.653, 9.879, 20.831], [-13.694, 11.917, 22.12], [-11.867, 10.929, 19.677], [-8.357, 6.882, 20.794], [-8.33, 8.875, 22.117], [-6.596, 7.956, 19.396], [-10.121, 9.908, 20.932], [-10.136, 11.942, 22.234], [-8.389, 10.955, 19.678], [-11.901, 12.951, 20.935], [-11.918, 15.025, 22.139], [-10.148, 13.953, 19.678], [-6.585, 9.929, 20.833], [-6.573, 11.951, 22.143], [-4.789, 10.947, 19.485], [-8.377, 12.971, 20.938], [-8.379, 15.042, 22.12], [-6.658, 13.946, 19.567], [-10.16, 16.024, 20.83], [-10.127, 18.078, 22.02], [-8.452, 17.012, 19.389], [-3.074, 9.886, 20.802], [-3.087, 11.962, 22.069], [-1.276, 10.907, 19.565], [-4.844, 12.97, 20.817], [-4.834, 14.99, 22.068], [-3.09, 13.979, 19.368], [-6.638, 16.014, 20.8], [-6.641, 18.04, 22.022], [-4.87, 16.97, 19.48], [-8.372, 19.064, 20.722], [-8.351, 21.077, 22.024], [-6.555, 20.029, 19.392], [-2.601, 9.193, 17.286], [-4.845, 6.874, 17.564], [-1.782, 6.149, 17.339], [-6.992, 4.574, 17.342], [-3.953, 3.768, 17.283], [-0.889, 3.074, 17.387], [-9.213, 2.273, 17.238], [-6.18, 1.51, 17.216], [-3.111, 0.752, 17.233], [-0.011, -0.014, 17.384], [-8.345, -0.768, 17.215], [-5.288, -1.5, 17.216], [-2.23, -2.317, 17.334], [-7.486, -3.777, 17.231], [-4.449, -4.555, 17.276], [-6.583, -6.863, 17.385], [-10.129, -1.271, 14.788], [-3.523, 5.594, 14.788], [-9.249, -4.323, 14.788], [-5.725, 3.306, 14.788], [-2.642, 2.543, 14.788], [-8.368, -7.374, 14.788], [-7.927, 1.017, 14.788], [-4.844, 0.254, 14.788], [-1.762, -0.508, 14.788], [-11.01, 1.78, 14.788], [-7.047, -2.034, 14.788], [-3.964, -2.797, 14.788], [-4.404, 8.645, 14.788], [-6.166, -5.085, 14.788], [-6.606, 6.357, 14.788], [-8.808, 4.068, 14.788], [-2.642, 9.154, 12.209], [-4.844, 6.865, 12.209], [-1.762, 6.102, 12.209], [-7.047, 4.577, 12.209], [-3.964, 3.814, 12.209], [-0.881, 3.051, 12.209], [-9.249, 2.288, 12.209], [-6.166, 1.526, 12.209], [-3.083, 0.763, 12.209], [0.0, 0.0, 12.209], [-8.368, -0.763, 12.209], [-5.285, -1.526, 12.209], [-2.202, -2.288, 12.209], [-7.487, -3.814, 12.209], [-4.404, -4.577, 12.209], [-6.606, -6.865, 12.209], [-10.129, -1.271, 9.615], [-3.523, 5.594, 9.615], [-9.249, -4.323, 9.615], [-5.725, 3.306, 9.615], [-2.642, 2.543, 9.615], [-8.368, -7.374, 9.615], [-7.927, 1.017, 9.615], [-4.844, 0.254, 9.615], [-1.762, -0.508, 9.615], [-11.01, 1.78, 9.615], [-7.047, -2.034, 9.615], [-3.964, -2.797, 9.615], [-4.404, 8.645, 9.615], [-6.166, -5.085, 9.615], [-6.606, 6.357, 9.615], [-8.808, 4.068, 9.615], [-2.642, 9.154, 7.0], [-4.844, 6.865, 7.0], [-1.762, 6.102, 7.0], [-7.047, 4.577, 7.0], [-3.964, 3.814, 7.0], [-0.881, 3.051, 7.0], [-9.249, 2.288, 7.0], [-6.166, 1.526, 7.0], [-3.083, 0.763, 7.0], [0.0, 0.0, 7.0], [-8.368, -0.763, 7.0], [-5.285, -1.526, 7.0], [-2.202, -2.288, 7.0], [-7.487, -3.814, 7.0], [-4.404, -4.577, 7.0], [-6.606, -6.865, 7.0]]}, "structure_after_dft": {"cell_A": [[-3.523, 12.205, 0.0], [-8.808, -9.154, 0.0], [0.0, 0.0, 29.234]], "symbols": ["Pt", "S", "S", "Pt", "S", "S", "Pt", "S", "S", "Pt", "S", "S", "Pt", "S", "S", "Pt", "S", "S", "Pt", "S", "S", "Pt", "S", "S", "Pt", "S", "S", "Pt", "S", "S", "Pt", "S", "S", "Pt", "S", "S", "Pt", "S", "S", "Mg", "Mg", "Mg", "Mg", "Mg", "Mg", "Mg", "Mg", "Mg", "Mg", "Mg", "Mg", "Mg", "Mg", "Mg", "Mg", "Mg", "Mg", "Mg", "Mg", "Mg", "Mg", "Mg", "Mg", "Mg", "Mg", "Mg", "Mg", "Mg", "Mg", "Mg", "Mg", "Mg", "Mg", "Mg", "Mg", "Mg", "Mg", "Mg", "Mg", "Mg", "Mg", "Mg", "Mg", "Mg", "Mg", "Mg", "Mg", "Mg", "Mg", "Mg", "Mg", "Mg", "Mg", "Mg", "Mg", "Mg", "Mg", "Mg", "Mg", "Mg", "Mg", "Mg", "Mg", "Mg", "Mg", "Mg", "Mg", "Mg", "Mg", "Mg", "Mg", "Mg", "Mg", "Mg", "Mg", "Mg", "Mg", "Mg", "Mg"], "positions_A": [[-10.132, 3.839, 20.742], [-10.26, 5.791, 22.02], [-8.44, 4.899, 19.414], [-11.879, 6.854, 20.741], [-11.924, 8.968, 22.082], [-10.138, 7.949, 19.51], [-13.658, 9.904, 20.735], [-13.718, 11.92, 22.019], [-11.854, 10.96, 19.604], [-8.381, 6.887, 20.758], [-8.294, 8.865, 22.019], [-6.471, 8.074, 19.112], [-10.109, 9.932, 20.875], [-10.117, 11.96, 22.171], [-8.383, 10.959, 19.602], [-11.882, 12.964, 20.881], [-11.803, 15.024, 22.082], [-10.121, 13.957, 19.603], [-6.57, 9.919, 20.736], [-6.604, 11.898, 22.068], [-4.739, 10.966, 19.428], [-8.366, 12.983, 20.876], [-8.351, 15.09, 22.016], [-6.633, 13.954, 19.512], [-10.13, 16.046, 20.73], [-10.097, 18.137, 21.863], [-8.612, 17.062, 19.084], [-3.051, 9.942, 20.779], [-3.058, 12.173, 22.047], [-1.262, 10.93, 19.531], [-4.81, 12.981, 20.73], [-4.667, 14.895, 22.037], [-3.082, 13.988, 19.063], [-6.587, 15.996, 20.774], [-6.679, 18.039, 21.866], [-4.845, 16.943, 19.438], [-8.356, 19.071, 20.528], [-8.297, 21.044, 21.865], [-6.497, 19.844, 19.077], [-2.584, 9.272, 17.309], [-4.847, 6.867, 17.416], [-1.787, 6.144, 17.335], [-6.987, 4.576, 17.332], [-3.898, 3.697, 17.299], [-0.89, 3.083, 17.342], [-9.211, 2.292, 17.23], [-6.177, 1.508, 17.178], [-3.098, 0.728, 17.223], [-0.02, -0.019, 17.338], [-8.351, -0.764, 17.178], [-5.294, -1.51, 17.18], [-2.231, -2.332, 17.339], [-7.508, -3.783, 17.219], [-4.528, -4.576, 17.297], [-6.572, -6.871, 17.338], [-10.129, -1.271, 14.783], [-3.523, 5.594, 14.783], [-9.249, -4.323, 14.783], [-5.725, 3.306, 14.783], [-2.642, 2.543, 14.783], [-8.368, -7.374, 14.783], [-7.927, 1.017, 14.783], [-4.844, 0.254, 14.783], [-1.762, -0.508, 14.783], [-11.01, 1.78, 14.783], [-7.047, -2.034, 14.783], [-3.964, -2.797, 14.783], [-4.404, 8.645, 14.783], [-6.166, -5.085, 14.783], [-6.606, 6.357, 14.783], [-8.808, 4.068, 14.783], [-2.642, 9.154, 12.259], [-4.844, 6.865, 12.259], [-1.762, 6.102, 12.259], [-7.047, 4.577, 12.259], [-3.964, 3.814, 12.259], [-0.881, 3.051, 12.259], [-9.249, 2.288, 12.259], [-6.166, 1.526, 12.259], [-3.083, 0.763, 12.259], [0.0, 0.0, 12.259], [-8.368, -0.763, 12.259], [-5.285, -1.526, 12.259], [-2.202, -2.288, 12.259], [-7.487, -3.814, 12.259], [-4.404, -4.577, 12.259], [-6.606, -6.865, 12.259], [-10.129, -1.271, 9.722], [-3.523, 5.594, 9.722], [-9.249, -4.323, 9.722], [-5.725, 3.306, 9.722], [-2.642, 2.543, 9.722], [-8.368, -7.374, 9.722], [-7.927, 1.017, 9.722], [-4.844, 0.254, 9.722], [-1.762, -0.508, 9.722], [-11.01, 1.78, 9.722], [-7.047, -2.034, 9.722], [-3.964, -2.797, 9.722], [-4.404, 8.645, 9.722], [-6.166, -5.085, 9.722], [-6.606, 6.357, 9.722], [-8.808, 4.068, 9.722], [-2.642, 9.154, 7.137], [-4.844, 6.865, 7.137], [-1.762, 6.102, 7.137], [-7.047, 4.577, 7.137], [-3.964, 3.814, 7.137], [-0.881, 3.051, 7.137], [-9.249, 2.288, 7.137], [-6.166, 1.526, 7.137], [-3.083, 0.763, 7.137], [0.0, 0.0, 7.137], [-8.368, -0.763, 7.137], [-5.285, -1.526, 7.137], [-2.202, -2.288, 7.137], [-7.487, -3.814, 7.137], [-4.404, -4.577, 7.137], [-6.606, -6.865, 7.137]]}}], "notes_on_the_results": {"notes": ["in the first cell, the atoms of the sheet's lowest plane lie from 1.79 to 2.32 Å over the contact's top plane, and the barriers are means over places that differ by up to 0.90 eV", "in the second cell, the atoms of the sheet's lowest plane lie from 1.78 to 2.32 Å over the contact's top plane, and the barriers are means over places that differ by up to 0.91 eV", "a bond in the sheet has changed by over 10%, so the barriers only say where the free sheet's edges would lie"]}, "run_times": ["starting structure from the learned potential PET-MAD, 2 runs (103 to 119 atoms): 55 to 72 s each on 16 vCPUs (AMD EPYC).", "r²SCAN+rVV10 relaxation in our DFT code, 2 runs (103 to 119 atoms): 488 to 1,207 s each on 60 vCPUs (AMD EPYC).", "r²SCAN+rVV10 single point in our DFT code, 2 runs (103 to 119 atoms): 130 to 151 s each on 60 vCPUs (AMD EPYC).", "r²SCAN+rVV10 single points on the whole and its two parts in our DFT code, 2 runs (103 to 119 atoms): 148 to 247 s each on 60 vCPUs (AMD EPYC, Intel Xeon).", "single point in r²SCAN+rVV10, in our DFT code, 2 runs (64 to 80 atoms): 30 to 58 s each on 16 vCPUs (AMD EPYC)."]}